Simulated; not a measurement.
{"formula": "KIn2CrF6", "space_group": "Pnnm", "property": "refractive index and optical absorption", "method": {"name": "r²SCAN+U by independent particles, moved to HSE06's gap, without excitons, local fields, phonons or spin–orbit coupling", "program": "dft", "known_error": "We have no test on magnets, and in our tests on 54 other crystals with direct gaps over 1.2 eV, it missed the refractive index measured below the gap by 3% on average."}, "notes": ["In a magnet one shift for all transitions is crude, and those within an ion's own shell, which colour many such crystals, are missing.", "Spin–orbit coupling, which is left out, may change the gap and this spectrum.", "The onsets share the error of HSE06's gap. In our tests on 44 magnetic insulators of 3d metals, HSE06 missed the measured gap, mostly an edge of absorption, by 0.7 eV on average, and was usually too wide.", "The remaining notes are on the crystal's structure and ground state.", "In our tests on five chlorides and bromides, the gap in r²SCAN with a U was up to 1.5 eV too narrow. We have tested no fluoride, whose gap may be several eV too narrow.", "r²SCAN+U can choose the wrong magnetic order, or give one to a crystal that really has none."], "caution": "The crystal's structure or ground state is in some doubt; see the notes after the results.", "values": {"refractive_index_at_long_wavelengths": 1.75, "electronic_permittivity": 3.06, "refractive_index_at_589_nm": 1.8, "refractive_index_at_589_nm_by_polarisation": {"along a": 1.78, "along b": 1.81, "along c": 1.82}, "birefringence_at_long_wavelengths": 0.032, "birefringence_at_589_nm": 0.037, "abbe_number": 20, "onset_of_direct_absorption_at_1_per_μm_eV": 4.01, "onset_above_band_gap_eV": 0.31, "onset_of_direct_absorption_at_10_per_μm_eV": 4.89, "direct_absorption_at_589_nm_per_μm": 0, "efficiency_of_an_ideal_solar_cell_0.5_μm_thick_by_direct_absorption_percent": 0.0}, "structure": {"cell": {"a": 6.921, "b": 8.854, "c": 5.784}, "sites": [["K", "2a", 0, 0, 0], ["In", "4g", 0.4313, 0.2348, 0], ["Cr", "2c", 0, 0.5, 0], ["F", "4g", 0.0827, 0.2925, 0], ["F", "8h", 0.1821, 0.5447, 0.2423]], "relaxed_in": "r²SCAN+U (U = 1 eV on Cr)", "starting_structure": "a calculated one from the Alexandria database"}, "ground_state": {"method": "r²SCAN+U", "program": "dft", "energy_above_hull_meV_per_atom": 36, "magnetic_order": "ferromagnetic", "kind_of_order_is_decided_in_this_method": false}, "notes_on_the_results": {"notes": ["Every transition is moved up by 0.88 eV, which makes the least direct gap 3.70 eV, as in HSE06. That is also its band gap.", "The transition across r²SCAN+U's least direct gap, at Γ, is forbidden or nearly so: its Kane energy 2|p|²/m is under 0.01 eV. The first transition at that point whose mean Kane energy is 1 eV or more lies 0.98 eV higher.", "Direct absorption that is under 1 per μm, but can still matter in a thick piece, begins at the least direct gap of 3.70 eV.", "Some polarisation reaches 1 per μm at 3.98 eV, and at 4.07 eV all of them do, a spread of 0.09 eV. By axis, it is first reached at 4.00 eV along a, 4.07 eV along b and 3.98 eV along c.", "Up to 11 eV, the mean ε₂, smoothed by 0.1 eV, has 5 peaks, of which the lowest in energy and the most prominent are 0.46 at 4.2 eV, 4.6 at 5.3 eV, 3.8 at 6.3 eV and 2.8 at 8.9 eV.", "The remaining notes are on the crystal's structure and ground state.", "The crystal's relaxation began in space group P2_1/c with 20 atoms in the primitive cell, and ended within 0.03 Å of the higher symmetry of space group Pnnm.", "The magnetic order is undecided, since the lowest states are too close to rank with confidence."]}, "run_times": {"this_property": ["HSE06 single point with band energies (20 atoms, 24 k-points, bands at 6 k-points, spin-polarised): 2.9 min on 16 vCPUs (Intel Xeon).", "r²SCAN+U single point with independent-particle optics (20 atoms, 120 k-points, 60-point k-mesh for the optics, 175 bands, k·p interpolation between the k-points, spin-polarised): 79 s on 16 vCPUs (Intel Xeon).", "r²SCAN+U single point with independent-particle optics (20 atoms, 120 k-points, 1 k-point for the optics, 45 empty bands, spin-polarised): 63 s on 16 vCPUs (Intel Xeon).", "Together these used 84 vCPU-minutes."]}}